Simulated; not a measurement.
{"formula": "AgGaSe2", "space_group": "Pmn2_1", "property": "orbital make-up of the electronic states", "method": {"name": "r²SCAN+rVV10, with Löwdin's projections of the states", "program": "our DFT code", "known_error": "In our tests on 61 crystals, our DFT code and VASP agreed within 0.05 eV on a centre and 1 point on a share nine times in ten, but another choice of orbitals often changes a share by 10 to 60% of itself, and typically moves a centre by 0.1 eV, or by 0.3 for an early metal's d and 0.7 for a metal's p."}, "notes": ["Our DFT code projects the states on free atoms' orbitals, made orthogonal by Löwdin's method, and our own script averages over energy, so counts and shares are approximate.", "A shell's centre is the mean energy of the middle 80% of its filled states, over all its element's atoms, and its marks are the means around their 10% and 90% points. Its count includes its share of the bonds, so a formally empty shell has one too.", "Energies are from the Fermi level, and states are counted down to −12 eV, or −17 for Ga 4s, Ga 4p and Se 4p. A shell may have gaps between its marks, so its centre is a mean and needn't be a level. Weight in a distant band can pull a mark far out, and the centre too.", "Densities of states are of both spins, and are converged to about 5%, except beside narrow peaks and in dips. Those at the Fermi level are averaged over about 0.1 eV, so beside a steep edge they take in its tail.", "The rest of the states lies in shells that aren't named, such as most elements' outer s, or in no orbital, as between the atoms. Most metals' empty p shells aren't projected on, so their neighbours' counts and shares take in part of that weight.", "These states are calculated without spin–orbit coupling, which would split Se 4p.", "The remaining notes are on the crystal's structure and ground state.", "r²SCAN+rVV10 puts Cu's and Ag's filled d levels too high, so such a compound's gap is typically 0.6 to 1.1 eV too narrow, and can close."], "structure": {"cell": {"a": 4.056, "b": 8.348, "c": 5.857}, "sites": [["Ag", "2a", 0, 0.1417, 0], ["Ga", "2a", 0, 0.6294, 0.0336], ["Se", "2a", 0, 0.3902, 0.28], ["Se", "2a", 0, 0.8703, 0.2235]], "relaxed_in": "r²SCAN+rVV10", "starting_structure": "a calculated one from the Alexandria database"}, "values": {"filled_shells": {"Ag 4d": {"electrons_per_atom": 9.8, "centre_eV": -3.93, "lower_mark_eV": -5.0, "upper_mark_eV": -2.1}, "Ga 4s": {"electrons_per_atom": 1.1, "centre_eV": -8.31, "lower_mark_eV": -14.6, "upper_mark_eV": -4.6}, "Ga 4p": {"electrons_per_atom": 1.7, "centre_eV": null, "lower_mark_eV": null, "upper_mark_eV": -2.5}, "Se 4p": {"electrons_per_atom": 4.6, "centre_eV": -3.83, "lower_mark_eV": -6.6, "upper_mark_eV": -1.2}}, "states_at_the_fermi_level_per_eV_per_atom": 0.024, "mean_states_per_eV_per_atom_in_ranges_from_the_fermi_level": {"−1.5 to 0 eV": 0.37, "−0.3 to 0 eV": 0.064, "0 to 0.3 eV": 0.013, "0 to 1.5 eV": 0.17}, "shares_at_the_fermi_level_percent": {"Se 4p": 69, "Ag 4d": 20, "Ga 4s": 3, "Ga 4p": 3, "the rest": 5}, "states_at_the_fermi_level_per_eV_per_atom_of_its_element": {"Ag 4d": 0.02, "Ga 4s": 0.003, "Ga 4p": 0.003, "Se 4p": 0.033}}, "ground_state": {"method": "r²SCAN+rVV10", "program": "our DFT code", "energy_above_hull_meV_per_atom": 90, "magnetic_order": "none"}, "notes_on_the_results": {"notes": ["Part of Ga 4p lies far down, among the s bands, which pull its lower mark down to −14.5 eV, and can pull its centre too, which comes out at −6.72 eV, so neither is given as a value.", "Within 1.5 eV of the Fermi level the density of states, per eV and atom and averaged over about 0.1 eV, is highest (0.82) at −1.30 eV. It stays above half of that from −1.73 to −0.88 eV, which reaches beyond those 1.5 eV. Within 1.5 eV of the Fermi level it is lowest (0.012) at +0.10 eV.", "The remaining notes are on the crystal's structure and ground state.", "The crystal lies 90 meV per atom above another structure of this formula, a measured one (COD 1509351) in space group I-42d."]}, "run_times": {"this_property": ["Our DFT code, r²SCAN+rVV10 single point with density of states (8 atoms, 270 k-points, 1,408-point k-mesh for the density of states): 39 s on 16 vCPUs (AMD EPYC)."]}}